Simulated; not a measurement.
{"formula": "SrGe3Se4", "space_group": "Pm", "property": "infrared spectrum", "method": {"name": "r²SCAN+rVV10, from the harmonic vibrations at Γ and the Born charges, with the response to a field in r²SCAN", "program": "dft", "known_error": "In our tests of r²SCAN on 200 measured infrared and Raman lines of 41 crystals, half of the frequencies were within 1.6% and nine in ten within 7%, soft ones worst, but no intensity was compared with a measurement."}, "notes": ["By symmetry, the optical modes are 14A′ + 7A″, seen in both Raman and infrared spectra.", "Only a few kinds of bond are examined in naming a mode's motion, so it may also stretch others.", "The lines are at their harmonic, transverse frequencies. Stability away from Γ wasn't calculated. Intensities are areas, averaged over directions and for a mole of the formula as it's written. A relative one has the largest as 100. Brackets give the direction of the field that is absorbed. Only the main shares of the kinetic energy are given."], "caution": "The crystal's structure or ground state is in some doubt; see the notes after the results.", "values": {"infrared_active_lines": 21, "strongest_line_cm-1": 149, "its_intensity_km_per_mol": 595, "total_intensity_km_per_mol": 2388, "highest_polar_longitudinal_frequency_cm-1": 254, "lines": [{"frequency_cm-1": 38, "symmetry": "A′ (⊥ b)", "relative_intensity": 12, "raman_active": true, "kinetic_energy": "Se 51%, Ge 44%"}, {"frequency_cm-1": 46, "symmetry": "A″ (∥ b)", "relative_intensity": 0, "raman_active": true, "kinetic_energy": "Ge 46%, Se 46%"}, {"frequency_cm-1": 55, "symmetry": "A′ (⊥ b)", "relative_intensity": 1, "raman_active": true, "kinetic_energy": "Se 50%, Ge 26%, Sr 24%"}, {"frequency_cm-1": 59, "symmetry": "A″ (∥ b)", "relative_intensity": 0, "raman_active": true, "kinetic_energy": "Se 44%, Ge 37%, Sr 19%"}, {"frequency_cm-1": 69, "symmetry": "A″ (∥ b)", "relative_intensity": 4, "raman_active": true, "kinetic_energy": "Se 45%, Ge 41%"}, {"frequency_cm-1": 73, "symmetry": "A′ (⊥ b)", "relative_intensity": 3, "raman_active": true, "kinetic_energy": "Se 59%, Ge 27%"}, {"frequency_cm-1": 88, "symmetry": "A′ (⊥ b)", "relative_intensity": 4, "raman_active": true, "kinetic_energy": "Ge 54%, Se 45%"}, {"frequency_cm-1": 100, "symmetry": "A′ (⊥ b)", "relative_intensity": 6, "raman_active": true, "kinetic_energy": "Ge 55%, Se 44%"}, {"frequency_cm-1": 112, "symmetry": "A′ (⊥ b)", "relative_intensity": 18, "raman_active": true, "kinetic_energy": "Sr 62%, Se 27%"}, {"frequency_cm-1": 122, "symmetry": "A′ (⊥ b)", "relative_intensity": 23, "raman_active": true, "kinetic_energy": "Se 61%, Ge 21%, Sr 19%"}, {"frequency_cm-1": 129, "symmetry": "A″ (∥ b)", "relative_intensity": 45, "raman_active": true, "kinetic_energy": "Se 53%, Ge 47%", "motion": "stretches Ge–Se"}, {"frequency_cm-1": 149, "symmetry": "A″ (∥ b)", "relative_intensity": 100, "raman_active": true, "kinetic_energy": "Ge 52%, Se 46%", "motion": "stretches Ge–Se"}, {"frequency_cm-1": 157, "symmetry": "A″ (∥ b)", "relative_intensity": 37, "raman_active": true, "kinetic_energy": "Se 63%, Ge 37%", "motion": "stretches Ge–Se"}, {"frequency_cm-1": 164, "symmetry": "A′ (⊥ b)", "relative_intensity": 19, "raman_active": true, "kinetic_energy": "Se 54%, Ge 26%, Sr 20%"}, {"frequency_cm-1": 164, "symmetry": "A″ (∥ b)", "relative_intensity": 4, "raman_active": true, "kinetic_energy": "Se 52%, Sr 44%"}, {"frequency_cm-1": 177, "symmetry": "A′ (⊥ b)", "relative_intensity": 8, "raman_active": true, "kinetic_energy": "Se 66%, Sr 23%"}, {"frequency_cm-1": 184, "symmetry": "A′ (⊥ b)", "relative_intensity": 43, "raman_active": true, "kinetic_energy": "Se 50%, Ge 48%", "motion": "stretches Ge–Se"}, {"frequency_cm-1": 197, "symmetry": "A′ (⊥ b)", "relative_intensity": 38, "raman_active": true, "kinetic_energy": "Ge 51%, Se 48%", "motion": "stretches Ge–Se"}, {"frequency_cm-1": 202, "symmetry": "A′ (⊥ b)", "relative_intensity": 1, "raman_active": true, "kinetic_energy": "Ge 55%, Se 44%", "motion": "stretches Ge–Se"}, {"frequency_cm-1": 224, "symmetry": "A′ (⊥ b)", "relative_intensity": 30, "raman_active": true, "kinetic_energy": "Ge 52%, Se 48%", "motion": "stretches Ge–Se"}, {"frequency_cm-1": 251, "symmetry": "A′ (⊥ b)", "relative_intensity": 5, "raman_active": true, "kinetic_energy": "Se 50%, Ge 49%", "motion": "stretches Ge–Se"}]}, "structure": {"cell": {"a": 4.351, "b": 3.996, "c": 11.337, "beta": 89.88}, "sites": [["Sr", "1a", 0, 0, 0], ["Ge", "1a", 0.22, 0, 0.4945], ["Ge", "1b", 0.5485, 0.5, 0.2872], ["Ge", "1b", 0.8113, 0.5, 0.7707], ["Se", "1a", 0.4437, 0, 0.7726], ["Se", "1a", 0.9353, 0, 0.2883], ["Se", "1b", 0.4992, 0.5, 0.07], ["Se", "1b", 0.8715, 0.5, 0.5558]], "relaxed_in": "r²SCAN+rVV10", "starting_structure": "a calculated one from the Open Quantum Materials Database"}, "ground_state": {"method": "r²SCAN+rVV10", "program": "dft", "energy_above_hull_meV_per_atom": 76, "magnetic_order": "none"}, "notes_on_the_results": {"notes": ["The Born charges, as means over directions and each element's atoms, are 2.83 for Sr, 2.60 for Ge and −2.66 for Se. A line's dipole needn't follow from the mean Born charges, since their principal values run from 2.19 to 3.67 for Sr, from 0.85 to 3.64 for Ge and from −4.28 to −1.13 for Se.", "The remaining notes are on the crystal's structure and ground state.", "At its size, the gap in r²SCAN+rVV10 is typically 20 to 40% too narrow, by our tests, and can be under half the real one."]}, "run_times": {"this_property": ["r²SCAN+rVV10 finite-difference Γ-point phonons with their ground state (8 atoms, 196 k-points): 1.9 min on 16 vCPUs (AMD EPYC).", "r²SCAN DFPT permittivity and Born charges with their ground state (8 atoms, 196 k-points, 504-point k-mesh for the density and further k-points of its own for the field's response): 65 s on 16 vCPUs (AMD EPYC).", "Together these used 47 vCPU-minutes."]}}